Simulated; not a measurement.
{"formula": "Ba5(BO3)3Br", "space_group": "C222_1", "property": "large polarons", "method": {"name": "r²SCAN, by Fröhlich's model and Feynman's solution of it, from the band masses, the Born charges and the vibrations at Γ", "program": "dft", "known_error": "In our tests on six simple semiconductors and halides, the electrons' coupling lay within 20% of the value that follows from measurements in five (listed by Devreese, arXiv:cond-mat/0004497) and was half of it in CuCl (whose measured phonon we took from memory), and holes, edges of d or f bands and compounds of Pb, Bi or Po weren't tested."}, "notes": ["Spin–orbit coupling is left out. Where an edge is made of the levels of Br, other than s levels, it can change that carrier's mass severalfold, and the other values change with the mass.", "Masses are in electron masses, at the polar phonons' energy from each band edge, and α is the Fröhlich coupling. The model leaves out short-range forces, which can trap a carrier whatever its α.", "Here k is in the reciprocal vectors of the cell that is given.", "The remaining notes are on the crystal's structure and ground state.", "The gap in r²SCAN is typically 20 to 30% too narrow, by our tests."], "caution": "Some of these results are doubtful; see the notes after them.", "values": {"electron_frohlich_coupling": 3.58, "electron_polaron_binding_meV": 145, "electron_polaron_mass_m_e": 1.3, "hole_frohlich_coupling": 8.6, "hole_polaron_binding_meV": null, "hole_polaron_mass_m_e": null, "mean_longitudinal_polar_phonon_meV": 39}, "structure": {"cell": {"a": 10.537, "b": 14.842, "c": 8.071}, "sites": [["Ba", "4a", 0.2417, 0, 0], ["Ba", "4b", 0, 0.3599, 0.25], ["Ba", "4b", 0, 0.6385, 0.25], ["Ba", "8c", 0.1394, 0.1314, 0.4334], ["B", "4a", 0.6236, 0, 0], ["B", "8c", 0.192, 0.2091, 0.0299], ["O", "4a", 0.4913, 0, 0], ["O", "8c", 0.1201, 0.1489, 0.1198], ["O", "8c", 0.1402, 0.2914, 0.9861], ["O", "8c", 0.1829, 0.3124, 0.4878], ["O", "8c", 0.186, 0.4995, 0.8494], ["Br", "4b", 0, 0.9433, 0.25]], "relaxed_in": "r²SCAN", "starting_structure": "a calculated one from the Materials Project"}, "ground_state": {"method": "r²SCAN", "program": "dft", "energy_above_hull_meV_per_atom": 0, "magnetic_order": "none"}, "notes_on_the_results": {"notes": ["ε∞ is 3.16 and ε₀ is 12.0, and 1/ε∞ − 1/ε₀, as a mean over directions, is 0.233. The longitudinal polar modes that screen most lie between 18 and 156 meV. One mean stands for them only roughly.", "Electrons, at Γ: the conductivity mass is 0.59, and α uses ⟨√m⟩² = 0.59. Summed over the polar modes, α is 3.58, and with a mean phonon of 39 meV the length √(ħ/2mω) is 12.9 Å. The polaron is bound by 145 meV, and its mass is 1.3.", "Holes, at the zone-boundary point k = (0, 1, 0): the conductivity mass is 3.0, and α uses ⟨√m⟩² = 3.3. Summed over the polar modes, α is 8.60, and with a mean phonon of 38 meV the length √(ħ/2mω) is 5.5 Å. The polaron is bound by 409 meV, and its mass is 300. With the band's anisotropy, the coupling is taken to add to the polaron's mass as α = 9.81 would in a round band. By direction and band, the masses run from about 1.6 to 7.1 or more, so one mass stands for them only roughly. The polaron's binding and mass count as no value, since so strongly coupled a carrier may well trap itself and hop, which a large polaron's model doesn't describe. Another valley at the zone-boundary point k = (0.5, 0.5, 0), 0.06 eV further from the gap, is left out."]}, "run_times": {"this_property": ["r²SCAN DFPT Γ-point phonons, permittivity and Born charges with their ground state (36 atoms, 3×3×3 k-mesh, further k-points of its own for the field's response): 2.5 min on 16 vCPUs (AMD EPYC).", "r²SCAN single point with band energies, 5 runs (36 atoms, 3×3×3 k-mesh): from 16 s to 78 s (both of those: bands at 21 k-points) on 16 vCPUs, summing to 3.4 min.", "Together these used 94 vCPU-minutes."]}}